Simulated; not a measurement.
{"formula": "Ba13Sn8Si6As22", "space_group": "I-42m", "property": "point defect", "of": {"defect": "Sm on Sn's site"}, "method": {"name": "HSE06 supercell at one k-point, with the atoms held where r²SCAN+rVV10 left them after a search in PBEsol, and corrected for its size, with the 4f electrons of Sm held in the core, as many as Sm³⁺ has", "program": "VASP 6.6.1, with our DFT code for the band gap and the permittivities, and pydefect 0.10.1 for the correction", "known_error": "This sort of defect wasn't checked systematically, but donors' levels deeper than 0.1 eV were 0.3 eV from measured ones on average, and anion vacancies' 0.5 eV; any level at which the 4f shell of Sm gains or loses an electron is missing, and so is any charge that needs one."}, "notes": ["Charges from +1 to −1 were calculated, in a supercell of 49 atoms whose images lie 12.3 Å apart. There, at one mean-value k-point, away from Γ, VASP relaxed twelve defect structures with PBEsol, and then, with r²SCAN+rVV10, the best at each charge that the defect held. A relaxation stops, often at its first step in the second functional, once it is predicted to gain under 4 meV more in the first or 8 meV in the second, and that gain is counted. One that runs out of steps may have up to 50 meV left. The size correction (after Kumagai and Oba) uses a static permittivity taken as 20 to 23 by axis. In our DFT code's perturbation theory with r²SCAN a polar vibration is too near zero in frequency to fix the permittivity, and that vibration is taken as real and very soft.", "The 4f electrons of Sm are held in the core, so any band edge, level or trapping that they would bring is left out.", "Only the nearest neighbours are listed, so longer bonds may be left out."], "caution": "Some of these results are doubtful; see the notes after them.", "structure": {"cell": {"a": 14.488, "c": 13.624}, "sites": [["Ba", "2a", 0, 0, 0], ["Ba", "8i", 0.1675, 0.1675, 0.326], ["Ba", "16j", 0.1255, 0.367, 0.5844], ["Sn", "16j", 0.0497, 0.2279, 0.8334], ["Si", "4d", 0, 0.5, 0.25], ["Si", "8i", 0.0846, 0.0846, 0.5994], ["As", "4e", 0, 0, 0.2844], ["As", "8g", 0.1868, 0, 0.5], ["As", "8i", 0.1695, 0.1695, 0.9738], ["As", "8i", 0.1791, 0.1791, 0.6981], ["As", "16j", 0.0922, 0.3982, 0.3444]], "relaxed_in": "r²SCAN+rVV10", "starting_structure": "a measured one from the Crystallography Open Database"}, "values": {"host_band_gap_eV": 1.18, "stable_charges": [1, 0, -1], "transition_levels": [{"charges": "+1/0", "above_valence_band_eV": 0.9, "below_conduction_band_eV": 0.28}, {"charges": "0/-1", "above_valence_band_eV": 1.01, "below_conduction_band_eV": 0.17}]}, "ground_state": {"method": "r²SCAN+rVV10", "program": "our DFT code", "energy_above_hull_meV_per_atom": 0, "magnetic_order": "none"}, "notes_on_the_results": {"notes": ["VASP then ran HSE06 on three of the defect's structures and on the perfect cell, with the atoms held. Those are the states that were stable in r²SCAN or might become so, and the hybrid hasn't tested any other charge. The valence-band top is the perfect cell's highest level, moved by r²SCAN's step from its k-point to the true top, and the gap of 1.2 eV is HSE06's by our DFT code. These values leave out spin–orbit coupling, which narrows the ground state's gap by 0.02 eV.", "As the Fermi level rises through the gap, the defect's charge goes from +1 to 0, then −1. (+1/0) lies 0.90 eV above the valence-band top and 0.28 eV below the conduction-band bottom. (0/−1) lies 1.01 eV above the valence-band top and 0.17 eV below the conduction-band bottom.", "Counting from the valence-band top, the study from r²SCAN+rVV10's energies, in the same gap, has (+1/0) at 0.85 eV; (0/−1) at 1.00 eV.", "At a charge of +1, it has 4 As at 2.78 to 3.28 Å, where Sn had 3 As at 2.72 Å, and lies 0.4 Å off the site. At a charge of 0, with one unpaired electron and 53% of the atoms' spin on one Sn, it has 5 As at 2.79 to 3.30 Å, where Sn had 3 As at 2.72 Å, and lies 0.4 Å off the site, and one As atom has moved 0.9 Å towards the defect's site. At a charge of −1, it has 5 As at 2.79 to 3.27 Å, where Sn had 3 As at 2.72 Å, and lies 0.4 Å off the site, and one As atom has moved 1.1 Å towards the defect's site.", "The charge 0 is stable by only 0.05 eV, which is within this method's error, so it may not be stable at all.", "The remaining notes are on the crystal's structure and ground state.", "At its size, the gap in r²SCAN+rVV10 is typically 20 to 40% too narrow, by our tests, and can be under half the real one."]}, "run_times": {"this_property": ["Our DFT code, r²SCAN single point (49 atoms, 2×2×2 k-mesh): 42 s on 4 vCPUs (AMD EPYC).", "Our DFT code, r²SCAN single point (49 atoms, 3×3×3 k-mesh): 23 s on 16 vCPUs (AMD EPYC).", "Our DFT code, r²SCAN single point with band energies, 4 runs (49 atoms): from 41 s (3×3×3 k-mesh, bands at 4 k-points) to 87 s (2×2×2 k-mesh, bands at 30 k-points) on 16 vCPUs, summing to 4.3 min.", "Our DFT code, HSE06 single point with band energies (49 atoms, 4 k-points, bands at 1 k-point): 15 min on 32 vCPUs (Intel Xeon).", "Our DFT code, r²SCAN DFPT Γ-point phonons, permittivity and Born charges with their ground state (49 atoms, 3×3×3 k-mesh, further k-points of its own for the field's response): 40 min on 16 vCPUs (Intel Xeon).", "Our DFT code, r²SCAN DFPT Γ-point phonons with their ground state (49 atoms, 4×4×4 k-mesh): 44 min on 16 vCPUs (Intel Xeon).", "pydefect, finite-size charge corrections, 13 runs: 2 to 3 s each on 4 vCPUs (AMD EPYC), summing to 27 s.", "Its runs, timed or not, include those on the perfect crystal, and the semilocal search for the defect's structures."]}}